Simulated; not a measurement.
{"material": "amorphous SiO₂/largely crystalline HfO₂ with an oxide layer of 75% Pr and 25% Zr", "family": "dipole layers between amorphous silica and largely crystalline hafnia", "design": {"dopant": "Zr", "codopant": "Pr", "share": 75}, "added_cations_1e14_per_cm2": {"Pr": 5.44, "Zr": 1.81}, "method": "Learned potentials made this structure. NEP89 quenched the two films, and PET-MAD relaxed them, and then, with every mass set to 25 u, melted the middle of the stack at 5000 K, held it at 3200 K for 4.5 ps, cooled it to 1400 K in 9 ps and then to 100 K, and relaxed it. r²SCAN in our DFT code at 500 eV (PAW, Γ point, dipole correction) then relaxed it for up to 12 steps, towards 0.12 eV/Å. Atoms tagged 0 stayed where the potentials put them, and those tagged 2 moved as one body. The undoped stacks' and crystalline oxides' values were calculated beforehand in our DFT code, with the same PAW files. A threshold shift is the vacuum step of a blank, which is the same stack with a layer of HfO₂, less this stack's. The learned potential is poor for open 4f shells, so it melted La in place of Pr, and only the DFT relaxation tells the two apart. There Pr is trivalent, with its 4f electrons held in the core, so their levels are left out of the gap.", "check_against_measurements": "This method missed its check: for six elements, differences between mean shifts were 0.32 V off, where 0.25 was allowed and predicting no change gives 0.44. That supports a large change's direction, and not its size. The other quantities are unchecked. No measured shift was compared for Pr. No measured shift was compared for Zr.", "limits": "There is no silicon channel, gate metal or fixed charge, and the layer was put at the interface by hand. The potentials have no explicit long-range electrostatics. PET-MAD's energies favour large dipoles more than r²SCAN's do, so it probably exaggerates differences between layers. The slab's free faces can set its gap. The melt's height is fixed by an assumed volume for each oxide, which the added thickness mostly repeats.", "note": "This is one small glass. Its step scatters from glass to glass by 0.6 to 1.2 V, depending on the layer, so only the mean of many is a prediction. A state's shares are as our DFT code divides it among the atoms, and another division would give other shares.", "caution": "Some of these results are doubtful; see the notes after them.", "zero_of_the_shifts": "The blank only adds HfO₂ to HfO₂, which should shift nothing, yet its vacuum step lies 0.26 ± 0.05 V from that of the stack with no layer, for an unknown cause. So the zero of these shifts is unsure by about that much, and those from the blank were mostly more negative than the measured ones.", "threshold_shift_of_all_cells_V": {"mean": -0.411, "standard_error": 0.062, "cells": 128, "mean_from_the_stack_with_no_layer": -0.146}, "r2SCAN": {"vacuum_step_hafnia_less_silica_eV": -1.161, "slab_gap_eV": 3.79, "highest_filled_state_shares": {"Si": 0.0, "O": 0.95, "Hf": 0.04, "Zr": 0.0, "Pr": 0.01}, "lowest_empty_state_shares": {"Si": 0.0, "O": 0.42, "Hf": 0.57, "Zr": 0.0, "Pr": 0.01}, "threshold_shift_V": 0.199, "largest_force_left_eV_per_angstrom": 0.095, "dopants": {"Pr": {"effective_coordination_number": 5.61, "oxygen_bond_angstrom": 2.444, "share_of_its_oxygens_on_Si": 0.56, "share_of_its_oxygens_on_Hf": 0.41}, "Zr": {"effective_coordination_number": 4.55, "oxygen_bond_angstrom": 2.053, "share_of_its_oxygens_on_Si": 0.36, "share_of_its_oxygens_on_Hf": 0.36}}, "Si_O_Si_bridges": 41, "oxygens_on_one_Si": 15, "O_O_bonds": 0}, "structure_from_the_learned_potentials": {"cell_angstrom": [10.5, 10.5, 29.0], "elements": "Si O Si O O Si Si O Si O O O O Si O Si O O O O Si O Si O O Si Si Si O O O O Si O O Si O O O Si O O O Si O Si O O O O O O O Si Si O O O O O O O Si Si Si O Si O O Si O O Hf Hf Hf Hf Hf O O O Hf Hf O Hf Hf O O O O O O Hf O O O O O O Hf Hf O Hf O O O O O O Hf O O O Hf O Hf O Hf Hf O O O O O Hf O Hf O O O O O Hf Hf O Hf Hf O O O O O O O O O O O Zr O Pr O O Pr Pr Pr O Pr Zr O O O O O Pr O", "tags": "111100101001000000000101111000010101001010100010101100110001111111110011222122222111221121121212111112121112121222121121221212121221122121112122111111111111111111111", "positions_angstrom": [[7.939, 5.198, 8.575], [3.929, 3.836, 11.785], [0.26, 4.194, 13.579], [7.414, 0.284, 16.165], [0.617, 8.298, 5.602], [5.634, 7.336, 8.282], [9.159, 5.138, 11.198], [6.863, 6.361, 8.732], [1.068, 1.457, 12.518], [8.092, 10.269, 7.678], [0.619, 5.64, 5.737], [4.952, 7.826, 9.67], [3.835, 1.949, 5.111], [0.667, 4.243, 6.568], [4.625, 6.351, 7.456], [8.202, 0.136, 6.084], [4.425, 3.103, 7.353], [7.179, 9.641, 5.272], [0.771, 4.534, 8.166], [8.822, 2.155, 8.312], [4.677, 1.736, 8.191], [8.137, 4.538, 10.071], [8.435, 2.931, 6.945], [2.518, 8.972, 9.499], [9.457, 4.175, 12.507], [3.967, 8.381, 13.166], [3.729, 2.311, 11.265], [1.352, 7.004, 6.198], [7.817, 1.752, 5.961], [5.42, 7.312, 5.11], [9.778, 3.491, 6.245], [0.316, 10.231, 10.139], [3.579, 0.453, 5.754], [6.826, 0.218, 13.428], [2.006, 3.444, 6.135], [3.504, 8.106, 10.447], [9.753, 10.49, 5.603], [1.272, 7.04, 7.831], [0.057, 5.48, 10.434], [5.799, 8.831, 5.676], [2.744, 6.896, 11.176], [2.869, 7.014, 5.649], [3.31, 4.705, 14.751], [7.788, 0.97, 8.726], [6.238, 1.427, 8.515], [0.658, 9.84, 6.099], [9.256, 6.019, 8.153], [2.009, 0.063, 5.545], [0.12, 7.755, 9.693], [0.725, 9.852, 7.708], [8.134, 0.425, 10.223], [5.079, 1.707, 14.859], [3.978, 0.544, 7.332], [3.627, 3.347, 5.957], [9.528, 0.062, 11.032], [0.818, 2.65, 13.628], [5.976, 8.555, 7.269], [4.214, 4.76, 5.358], [7.401, 4.099, 7.468], [4.801, 6.986, 13.084], [6.33, 9.384, 18.146], [4.072, 1.98, 9.704], [5.257, 6.347, 16.817], [0.261, 6.08, 8.84], [5.296, 0.739, 13.591], [2.479, 1.337, 16.628], [0.92, 9.073, 9.128], [9.996, 1.334, 11.947], [4.566, 9.791, 5.194], [4.319, 6.324, 5.854], [4.627, 1.32, 12.241], [1.276, 5.296, 12.951], [6.776, 4.37, 22.358], [9.364, 2.617, 23.457], [4.113, 9.619, 23.449], [10.356, 6.247, 19.663], [9.366, 9.617, 23.454], [8.217, 0.87, 23.882], [5.367, 6.118, 21.874], [2.645, 6.119, 22.069], [1.53, 4.37, 22.36], [5.034, 5.958, 19.826], [9.769, 4.376, 19.89], [10.39, 2.539, 19.826], [9.363, 6.116, 23.456], [5.407, 4.373, 23.833], [4.449, 3.232, 17.604], [9.196, 1.037, 19.391], [0.157, 7.872, 23.823], [3.942, 7.716, 19.88], [3.909, 4.34, 19.894], [1.53, 7.87, 22.353], [6.747, 2.372, 17.926], [8.215, 4.37, 23.884], [3.584, 9.554, 18.183], [0.156, 4.365, 23.83], [9.919, 7.328, 14.563], [6.454, 4.382, 20.226], [2.409, 7.806, 18.428], [2.412, 0.826, 18.516], [6.54, 0.705, 20.09], [6.779, 7.865, 22.354], [1.51, 5.909, 18.636], [2.643, 2.622, 22.073], [6.266, 6.364, 18.137], [4.054, 1.074, 19.681], [7.835, 7.812, 16.381], [0.118, 2.612, 21.875], [5.224, 2.832, 19.557], [7.897, 6.116, 22.063], [6.47, 7.885, 20.251], [5.364, 2.628, 21.873], [6.78, 0.87, 22.355], [2.642, 9.62, 22.061], [10.29, 9.619, 19.765], [5.406, 0.871, 23.822], [5.917, 3.028, 16.159], [5.017, 9.551, 19.715], [8.217, 7.863, 23.882], [7.654, 3.139, 15.15], [7.892, 2.622, 22.068], [2.966, 7.874, 23.88], [1.36, 2.725, 18.573], [4.113, 2.621, 23.459], [9.136, 7.896, 20.143], [1.527, 0.87, 22.355], [1.514, 7.881, 16.555], [2.966, 0.868, 23.88], [5.121, 7.74, 16.018], [0.115, 9.621, 21.869], [5.407, 7.87, 23.826], [6.55, 9.022, 15.485], [7.546, 0.548, 18.282], [2.966, 4.373, 23.89], [4.115, 6.12, 23.459], [7.749, 7.789, 18.603], [5.366, 9.616, 21.866], [5.892, 5.122, 15.925], [10.227, 10.082, 15.548], [9.432, 6.706, 17.913], [0.122, 6.115, 21.876], [1.154, 0.805, 20.287], [0.157, 0.865, 23.829], [7.889, 9.617, 22.072], [8.551, 6.472, 11.93], [1.092, 9.709, 18.26], [3.851, 6.175, 17.633], [3.358, 5.378, 12.98], [7.176, 8.002, 13.932], [2.417, 4.246, 17.022], [1.2, 7.973, 20.152], [2.504, 8.059, 13.714], [8.805, 1.246, 14.522], [0.489, 7.63, 12.387], [2.159, 10.012, 15.402], [2.148, 1.942, 11.433], [7.038, 8.342, 11.839], [10.028, 8.253, 16.338], [4.131, 9.047, 11.667], [8.948, 9.426, 18.128], [4.602, 9.7, 14.073], [1.432, 0.097, 13.24], [10.203, 4.527, 15.032], [8.198, 5.762, 14.754], [9.153, 9.326, 11.993]]}, "structure_after_r2SCAN": {"cell_angstrom": [10.5, 10.5, 29.0], "elements": "Si O Si O O Si Si O Si O O O O Si O Si O O O O Si O Si O O Si Si Si O O O O Si O O Si O O O Si O O O Si O Si O O O O O O O Si Si O O O O O O O Si Si Si O Si O O Si O O Hf Hf Hf Hf Hf O O O Hf Hf O Hf Hf O O O O O O Hf O O O O O O Hf Hf O Hf O O O O O O Hf O O O Hf O Hf O Hf Hf O O O O O Hf O Hf O O O O O Hf Hf O Hf Hf O O O O O O O O O O O Zr O Pr O O Pr Pr Pr O Pr Zr O O O O O Pr O", "tags": "111100101001000000000101111000010101001010100010101100110001111111110011222122222111221121121212111112121112121222121121221212121221122121112122111111111111111111111", "positions_angstrom": [[7.938, 5.196, 8.564], [3.968, 3.882, 11.622], [0.271, 4.212, 13.533], [7.349, 0.301, 15.846], [0.617, 8.298, 5.602], [5.634, 7.336, 8.282], [9.124, 5.134, 11.161], [6.863, 6.361, 8.732], [1.047, 1.515, 12.397], [8.092, 10.269, 7.678], [0.619, 5.64, 5.737], [4.982, 7.846, 9.66], [3.835, 1.949, 5.111], [0.667, 4.243, 6.568], [4.625, 6.351, 7.456], [8.202, 0.136, 6.084], [4.425, 3.103, 7.353], [7.179, 9.641, 5.272], [0.771, 4.534, 8.166], [8.822, 2.155, 8.312], [4.677, 1.736, 8.191], [8.141, 4.486, 10.032], [8.435, 2.931, 6.945], [2.544, 8.98, 9.407], [9.424, 4.217, 12.502], [3.953, 8.381, 13.062], [3.63, 2.371, 11.154], [1.352, 7.004, 6.198], [7.817, 1.752, 5.961], [5.42, 7.312, 5.11], [9.778, 3.491, 6.245], [0.349, 10.229, 10.119], [3.579, 0.453, 5.754], [6.739, 0.25, 13.059], [2.006, 3.444, 6.135], [3.504, 8.12, 10.374], [9.753, 10.49, 5.603], [1.272, 7.04, 7.831], [0.031, 5.496, 10.42], [5.799, 8.831, 5.676], [2.718, 6.893, 11.033], [2.869, 7.014, 5.649], [3.332, 4.66, 14.551], [7.788, 0.97, 8.726], [6.238, 1.427, 8.515], [0.658, 9.84, 6.099], [9.251, 6.024, 8.141], [2.009, 0.063, 5.545], [0.118, 7.762, 9.667], [0.725, 9.852, 7.708], [8.131, 0.374, 10.196], [5.088, 1.723, 14.624], [3.978, 0.544, 7.332], [3.627, 3.347, 5.957], [9.54, 0.026, 10.986], [0.751, 2.64, 13.566], [5.976, 8.555, 7.269], [4.214, 4.76, 5.358], [7.401, 4.099, 7.468], [4.772, 6.986, 12.91], [6.221, 9.377, 17.732], [3.999, 1.97, 9.634], [5.148, 6.338, 16.484], [0.257, 6.079, 8.829], [5.224, 0.734, 13.37], [2.4, 1.421, 16.31], [0.937, 9.07, 9.105], [9.953, 1.332, 11.88], [4.566, 9.791, 5.194], [4.319, 6.324, 5.854], [4.429, 1.311, 12.106], [1.274, 5.276, 12.83], [6.66, 4.372, 21.974], [9.247, 2.619, 23.073], [3.997, 9.621, 23.066], [10.262, 6.234, 19.293], [9.249, 9.618, 23.07], [8.1, 0.872, 23.498], [5.251, 6.12, 21.49], [2.529, 6.121, 21.685], [1.413, 4.372, 21.977], [4.899, 5.933, 19.459], [9.643, 4.377, 19.519], [10.267, 2.548, 19.453], [9.246, 6.117, 23.072], [5.291, 4.374, 23.449], [4.394, 3.306, 17.269], [9.089, 1.041, 19.024], [0.041, 7.874, 23.439], [3.847, 7.718, 19.506], [3.787, 4.32, 19.574], [1.414, 7.872, 21.969], [6.668, 2.387, 17.596], [8.099, 4.372, 23.501], [3.464, 9.558, 17.803], [0.04, 4.367, 23.447], [9.859, 7.313, 14.304], [6.345, 4.394, 19.841], [2.325, 7.782, 18.063], [2.301, 0.85, 18.165], [6.432, 0.675, 19.718], [6.662, 7.866, 21.971], [1.425, 5.893, 18.295], [2.526, 2.624, 21.689], [6.154, 6.36, 17.803], [3.965, 1.074, 19.297], [7.753, 7.773, 16.106], [0.002, 2.614, 21.491], [5.125, 2.836, 19.184], [7.781, 6.118, 21.679], [6.364, 7.92, 19.88], [5.248, 2.63, 21.489], [6.664, 0.872, 21.971], [2.526, 9.622, 21.677], [10.199, 9.624, 19.384], [5.29, 0.873, 23.438], [5.86, 3.105, 15.852], [4.913, 9.547, 19.325], [8.1, 7.864, 23.498], [7.639, 3.224, 14.889], [7.776, 2.623, 21.684], [2.85, 7.875, 23.496], [1.257, 2.737, 18.245], [3.997, 2.623, 23.075], [9.048, 7.887, 19.795], [1.411, 0.871, 21.971], [1.414, 7.883, 16.227], [2.85, 0.87, 23.496], [4.965, 7.749, 15.742], [-0.001, 9.623, 21.485], [5.291, 7.872, 23.442], [6.441, 9.02, 15.311], [7.449, 0.558, 17.933], [2.85, 4.375, 23.506], [3.998, 6.122, 23.075], [7.657, 7.768, 18.269], [5.249, 9.617, 21.482], [5.874, 5.187, 15.571], [10.154, 10.094, 15.186], [9.343, 6.684, 17.563], [0.006, 6.117, 21.492], [1.039, 0.805, 19.916], [0.04, 0.866, 23.445], [7.773, 9.619, 21.689], [8.46, 6.458, 11.829], [0.966, 9.759, 17.845], [3.746, 6.118, 17.293], [3.355, 5.394, 12.807], [7.069, 8.03, 13.757], [2.274, 4.229, 16.682], [1.105, 7.995, 19.756], [2.476, 8.058, 13.558], [8.686, 1.259, 14.208], [0.473, 7.581, 12.246], [2.061, 10.011, 15.157], [2.017, 2.154, 11.29], [7.016, 8.379, 11.66], [9.933, 8.286, 16.029], [4.11, 9.072, 11.576], [8.835, 9.419, 17.792], [4.559, 9.724, 13.95], [1.536, 0.137, 12.988], [10.309, 4.576, 15.005], [8.155, 5.732, 14.554], [9.171, 9.285, 11.926]]}, "notes_on_the_results": {"known_limit": "Where our DFT code holds a lanthanide's 4f shell in the core, it uses pslibrary's PAW files with an added f projector. That projector was set by agreement with VASP, so a repeat in VASP isn't wholly independent. "}, "run_times": ["melt and quench of 2 cells with the learned potential PET-MAD, 64 runs (165 atoms): 2,134 to 5,197 s each on 4 vCPUs (AMD EPYC, Intel Xeon).", "r²SCAN relaxation in our DFT code, 128 runs (165 atoms): 143 to 984 s each on 16 vCPUs (AMD EPYC, Intel Xeon).", "HSE06 single point in our DFT code, 4 runs (165 atoms): 661 to 1,002 s each on 16 vCPUs (AMD EPYC, Intel Xeon)."]}